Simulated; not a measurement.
{"formula": "La4Ni3RuSi4", "space_group": "P-4m2", "property": "magnetic ground state among collinear orders", "method": {"name": "r²SCAN", "program": "dft", "known_error": "On metals of V to Ni other than oxides and halides in our tests, it told rightly whether a magnet has a net moment or is an antiferromagnet in 82 of 96, made strong magnets' net moments 14% too large on average, and gave moments to 13 of 22 that have no magnetic order. Its competing phases and elements may have used any of our builds. Put on one zero, their energies agreed within 0.13 meV per atom in nine of ten, but about one magnetic run in fifty ended in another state."}, "notes": ["The moments are spins alone, and a site's is that within a sphere whose radius is about 0.4 of its atom's shortest bond.", "A label such as Ni3 counts that element's sites, in the structure's order.", "The polarisation is averaged over about 0.1 eV.", "Moments that are too large can reverse the polarisation's sign, as they do in iron.", "In our tests r²SCAN made most magnetic metals' net moments too large, a few by over half. A weak moment can be several times too large, and even a large one may not be real."], "caution": "Some of these results are doubtful; see the notes after them.", "structure": {"cell": {"a": 4.127, "c": 14.456}, "sites": [["La", "2g", 0, 0.5, 0.1512], ["La", "2g", 0, 0.5, 0.6598], ["Ni", "1a", 0, 0, 0], ["Ni", "1b", 0.5, 0.5, 0], ["Ni", "1c", 0.5, 0.5, 0.5], ["Ru", "1d", 0, 0, 0.5], ["Si", "2g", 0, 0.5, 0.4147], ["Si", "2g", 0, 0.5, 0.9204]], "relaxed_in": "r²SCAN", "starting_structure": "a calculated one, made by putting other elements into a structure from the Materials Project or the Crystallography Open Database and relaxing it with the learned potential PET-OMat"}, "values": {"magnetic_order": "ferromagnetic", "kind_of_order_is_decided_in_this_method": false, "net_moment_μB_per_formula_unit": 0.5, "magnetisation_T": 0.023, "site_moments_μB": {"Ni3": 0.3, "Ru": 0.18}, "spin_polarisation_at_fermi_level_percent": 19, "list_of_orders": [{"order": "parallel spins", "energy_meV_per_magnetic_atom": 0}, {"order": "spins opposed in none of the Ni3–Ni3 pairs at 4.13 Å and all at 14.46 Å", "energy_meV_per_magnetic_atom": 0.0}, {"order": "spins opposed in all of the Ni3–Ni3 pairs at 4.13 Å and all at 14.46 Å (no moment on Ru)", "energy_meV_per_magnetic_atom": 1.4}, {"order": "spins opposed in all of the Ni3–Ni3 pairs at 4.13 Å and none at 14.46 Å (no moment on Ru)", "energy_meV_per_magnetic_atom": 1.5}]}, "ground_state": {"method": "r²SCAN", "program": "dft", "energy_above_hull_meV_per_atom": 40}, "notes_on_the_results": {"notes": ["By their coarse meshes of k-points, the list's energies can be several meV off.", "The magnetic order is undecided, since the lowest states are too close to rank with confidence. One of them has opposed spins and no net moment, and the values are for another. DFT often gives a metal weak moments that the real one lacks, so this one's may not be real.", "This is the lowest state found from 11 collinear starts. The list's distances and energies, per magnetic atom, are from rougher runs with fewer k-points, on the structure relaxed from parallel spins. With the full k-points, and relaxed only where that promised a gain, the best other state lies within 0.1 meV per magnetic atom of it. The list leaves out the state without moments, which lies at +4.2. The atoms that count as magnetic here are 1/3 of the Ni and all of the Ru."]}}